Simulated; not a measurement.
{"formula": "KHo(CO3)2", "space_group": "C2/c", "property": "vacancy", "of": {"defect": "C vacancy", "charge": 0}, "method": {"name": "r²SCAN supercell, relaxed in a fixed cell", "program": "our DFT code", "known_error": "In 25 pure metals the vacancy's energy was 0.3 eV from the measured one on average and up to 1.1 eV off, and five vacancies other than O's in compounds with a gap were 0.2 to 1.1 eV too low; no alloy or metallic compound was checked, and of magnetic compounds only two oxides, whose O vacancies were 0.3 and 0.9 eV too high."}, "notes": ["It is in a supercell of 100 atoms that repeats every 10.3 Å.", "The 4f electrons of Ho are held in the core, so a vacancy's electrons or holes can't change their number here. If they do in the real crystal, the vacancy takes less energy.", "In the compound the chemical potential of C is at most its element's, and wherever it is lower, the vacancy costs less by as much.", "Only the neutral defect was calculated, though in a crystal with a gap a charged one may cost less.", "The remaining notes are on the crystal's structure and ground state.", "Ho is calculated as trivalent, with its 4f electrons held in the core, so their moment and levels are left out. Its PAW file is pslibrary's, regenerated with an added f projector that was set by agreement with VASP.", "The gap in r²SCAN is usually too narrow, but the 4f levels that are left out, above all Pr's and Tb's, can really lie inside a wide gap, and make the real one narrower still."], "caution": "Some of these results are doubtful; see the notes after them.", "values": {"formation_energy_with_its_atom_put_in_its_element_eV": 6.74, "element_as": "graphite (space group P6_3/mmc)", "change_of_net_moment_without_4f_moments_muB": 0.0}, "structure": {"cell": {"a": 8.352, "b": 9.504, "c": 6.882, "beta": 110.04}, "sites": [["K", "4e", 0, 0.1221, 0.25], ["Ho", "4e", 0, 0.5928, 0.25], ["C", "8f", 0.2304, 0.3747, 0.2533], ["O", "8f", 0.0835, 0.3824, 0.1033], ["O", "8f", 0.1742, 0.2315, 0.7264], ["O", "8f", 0.2329, 0.0221, 0.6193]], "relaxed_in": "r²SCAN", "starting_structure": "a calculated one from the Materials Project"}, "ground_state": {"method": "r²SCAN", "program": "our DFT code", "energy_above_hull_meV_per_atom": 0, "magnetic_order_without_4f_moments": "none"}, "notes_on_the_results": {"notes": ["With no atom moved, it would take 11.83 eV in a run without spin, and perhaps far less with spin.", "Relaxing moves the nearest atoms: 3 O by between 0.77 Å inwards and 0.04 Å outwards. That counts only the distance from the site, and the whole move is up to 1.25 Å. The distances that shorten by 0.4 Å or more, to under 3.6 Å, are 2 O–O from 2.21 to 1.45 Å, 1 K–O from 3.98 to 3.37 Å, 1 Ho–O from 4.20 to 3.35 Å, 1 Ho–O from 4.38 to 3.35 Å, 1 O–O from 3.47 to 2.85 Å and 1 O–O from 4.37 to 3.47 Å.", "The crystal's gap in r²SCAN is 4.99 eV, and the vacancy leaves 2.0 electrons in it, about 1.3 eV above the valence band. Its empty levels lie down to about 0.3 eV under the conduction band.", "A learned potential (PET-OMat) gave DFT its first guess. It also pushed the atoms around this vacancy to look for other minima, and the lowest that it reached in that way led DFT to the form that counts. Such a search can miss a still lower one. Six further starting structures for DFT had a new bond between two of the vacancy's anions, or one anion moved into the empty site. Those gave no clearly lower form. Also relaxed: the same site from the undistorted crystal, 0.09 eV higher (its largest move is O's 1.08 Å, its shortest new contact is O–O at 1.44 Å and its highest filled level lies about 1.5 eV above the valence band); the same site from a starting structure with an anion in the empty site, 0.37 eV higher (its largest move is O's 0.90 Å, its shortest new contact is O–O at 1.43 Å and its highest filled level lies about 1.5 eV above the valence band)."]}, "run_times": {"this_property": ["The learned potential PET-OMat, relaxations of a supercell with a vacancy (99 atoms, 1 defect position): 3.9 min on 16 vCPUs (AMD EPYC).", "Our DFT code, r²SCAN relaxation in a fixed cell, 9 runs (8 k-points): from 81 s (99 atoms, 10 steps) to 5.0 min (99 atoms, 17 steps) on 16 vCPUs (Intel Xeon), summing to 19 min.", "Our DFT code, r²SCAN single point, 19 runs (99 atoms): from 31 s to 3.1 min (both of those: 8 k-points, spin-polarised) on 16 vCPUs, summing to 29 min.", "Our DFT code, r²SCAN single point, 2 runs (20 atoms): 13 s (40 k-points) and 22 s (90 k-points) on 4 vCPUs (Intel Xeon).", "Together these used 14 vCPU-hours.", "Its runs, timed or not, include those on the perfect crystal, but not any shared ones behind its element's energy."]}}